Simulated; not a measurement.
{"formula": "La3Ga5ZrO14", "space_group": "P321", "property": "piezoelectric response", "method": {"name": "r²SCAN, from the Berry phases and stresses of strained cells, the Born charges and the vibrations at Γ, at 0 K", "program": "dft", "known_error": "In our tests of r²SCAN on three crystals like wurtzite, d₃₃ was 2 to 20% from the measured one, and a soft crystal's coefficients, or those whose electrons' and atoms' parts largely cancel, can be much further off."}, "notes": ["The coefficients are the independent ones of one domain, in Voigt's notation, with x along a and y in the plane of a and b. e is for a held strain, and d for a free crystal. Both change sign in the inverted crystal.", "The remaining notes are on the crystal's structure and ground state.", "The gap in r²SCAN is typically 20 to 30% too narrow, by our tests."], "values": {"largest_longitudinal_e_C_per_m2": 0.22, "largest_longitudinal_d_pC_per_N": 2.4, "largest_shear_d_pC_per_N": 5.2, "size_of_hydrostatic_d_pC_per_N": 0.0, "largest_longitudinal_g_mV_m_per_N": 13.8, "largest_thickness_coupling_k2_percent": 0.2, "largest_shear_thickness_coupling_k2_percent": 0.7, "largest_clamped_film_e31f_C_per_m2": 0.44, "largest_harvesting_figure_GPa": 1.1, "e_C_per_m2": {"e11": -0.22, "e14": 0.19}, "d_pC_per_N": {"d11": -2.4, "d14": 3.2}, "elastic_constants_GPa": {"C11": 183, "C12": 101, "C13": 100, "C33": 254, "C44": 49.1, "C14": -7.0}}, "structure": {"cell": {"a": 8.301, "c": 5.168}, "sites": [["La", "3e", 0.4267, 0, 0], ["Ga", "2d", "1/3", "2/3", 0.469], ["Ga", "3f", 0.7529, 0, 0.5], ["Zr", "1a", 0, 0, 0], ["O", "2d", "1/3", "2/3", 0.818], ["O", "6g", 0.083, 0.2295, 0.7551], ["O", "6g", 0.1467, 0.6875, 0.3032]], "relaxed_in": "r²SCAN", "starting_structure": "a calculated one from the Materials Project"}, "ground_state": {"method": "r²SCAN", "program": "dft", "energy_above_hull_meV_per_atom": 4, "magnetic_order": "none"}, "notes_on_the_results": {"notes": ["The longitudinal e is largest in size along a, at −0.22 C/m². Of that, +0.19 comes from the electrons with the atoms held, and −0.41 from the atoms' shifts, to which the vibration at 169 cm⁻¹ (62% O, 19% Ga and 11% Zr, by kinetic energy) gives −0.25.", "A plate's most nearly longitudinal thickness vibration has a coupling k² of up to 0.2%, with the plate's normal along a. Along it, the stiffness against stretching is 183 GPa. A shear thickness vibration's k² is up to 0.7%, with the normal along (x, y, z) = (0.00, −0.99, 0.16). Its motion is along (x, y, z) = (1.00, 0.00, 0.00), with an e of 0.24 C/m² in size and a stiffness at zero field of 43.4 GPa.", "In a film that its substrate holds in the plane, the transverse coefficient e₃₁,f, which is the charge on its faces for a stretch in the plane, is up to 0.44 C/m² in size, with the film's normal along a. With that normal, e₃₁,f is +0.44 C/m² for a stretch along (x, y, z) = (0.00, 0.87, 0.49), against +0.02 for one across that. Of the +0.44, −0.23 comes from the electrons with the atoms held, and +0.67 from the atoms' shifts, to which the vibration at 118 cm⁻¹ (47% Ga, 32% La and 21% O, by kinetic energy) gives +0.37. The harvesting figure e₃₁,f²/ε is up to 1.1 GPa, with the normal along a.", "In size, the largest longitudinal d is 2.4 pC/N, along a. The largest voltage coefficient g of a plate with electrodes on its faces, which is d over the free crystal's permittivity, both along its normal, is 13.8 mV m/N, along a. The largest shear coefficient of any cut is 5.2 pC/N in size, with the field along (x, y, z) = (0.00, −0.96, 0.29), and the shear in a plane that contains the field. The crystal isn't polar, so an equal pressure on all sides gives no polarisation."]}, "run_times": {"this_property": ["r²SCAN DFPT Γ-point phonons, permittivity and Born charges with their ground state (23 atoms, 36 k-points, further k-points of its own for the field's response): 6.8 min on 4 vCPUs (Intel Xeon Platinum 8175M).", "r²SCAN single point with Berry-phase polarisation, 5 runs (23 atoms, 45 k-points): 70 to 93 s each on 4 vCPUs (Intel Xeon 6975P-C), summing to 6.7 min.", "Together these used 54 vCPU-minutes."]}}